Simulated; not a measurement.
{"formula": "LiAgCaI4", "space_group": "Imma", "property": "relaxed structure and formation energy", "method": {"name": "r²SCAN+rVV10", "program": "our DFT code"}, "notes": ["A learned potential took the relaxation's first steps, and DFT finished it. No distortion of lower symmetry was looked for, except any that an order of spins or orbitals brings, so the crystal may be unstable against one.", "The values with spin–orbit coupling rest on a further run, with no atom moved. All the others leave it out. In our tests on six compounds, our DFT code and VASP differed by 0.01 eV per atom on average in the coupling's effect on the formation energy.", "The hull is built from a list of measured and predicted phases of these elements, in the same method. Most of those were relaxed by a learned potential and then loosely by DFT, which in a few left the potential's cell as it was.", "In our tests the cohesive energies of 22 transition metals missed by 0.4 eV per atom on average, and a compound carries its elements' errors in proportion.", "A label such as I1 counts that element's sites, in the structure's order.", "The formation energy is relative to bcc Li, fcc Ag, fcc Ca and solid I₂.", "Our list of phases has no other structure of this formula, so none was compared.", "r²SCAN+rVV10 puts Cu's and Ag's filled d levels too high, so such a compound's gap is typically 1 to 2 eV too narrow, and can close.", "With spin–orbit coupling a gap in r²SCAN+rVV10 is usually too narrow, so it needn't be nearer the real one than the gap without."], "values": {"formation_energy_eV_per_atom": -1.242, "energy_above_hull_meV_per_atom": 17, "cohesive_energy_eV_per_atom": 3.07, "band_gap_eV": 3.04, "gap_is_direct": true, "least_direct_gap_eV": 3.04, "density_g_per_cm3": 4.52, "volume_Å3_per_atom": 34.73, "magnetic_order": "none", "formation_energy_with_spin_orbit_eV_per_atom": -1.225, "band_gap_with_spin_orbit_eV": 2.78, "least_direct_gap_with_spin_orbit_eV": 2.78, "dimensions_of_bonding": 3, "is_polar": false, "nearest_neighbours_Å": {"Ag–I": 2.78, "Li–I": 2.97, "Ca–I": 3.1}, "neighbours": {"Li": "6 I (4 at 2.97 and 2 at 3.07 Å) [LiI₆ octahedron, angles 86 to 94°]", "Ag": "4 I (2 at 2.78 and 2 at 2.89 Å) [AgI₄ tetrahedron, angles 98 to 125°]", "Ca": "6 I (2 at 3.10 and 4 at 3.12 Å) [CaI₆ octahedron, angles 86 to 94°]", "I1": "1 Ag at 2.78 Å, 2 Li at 2.97 Å and 1 Ca at 3.10 Å", "I2": "1 Ag at 2.89 Å, 1 Li at 3.07 Å and 2 Ca at 3.12 Å"}, "lowest_mixture_of_other_formulas": [{"formula": "CaI2", "space_group": "P-3m1", "share_of_atoms": 0.429, "formation_energy_eV_per_atom": -1.849, "structure_is_from": "the Materials Project"}, {"formula": "AgI", "space_group": "P6_3mc", "share_of_atoms": 0.286, "formation_energy_eV_per_atom": -0.269, "structure_is_from": "the Materials Project"}, {"formula": "LiI", "space_group": "Fm-3m", "share_of_atoms": 0.286, "formation_energy_eV_per_atom": -1.365, "structure_is_from": "the Materials Project"}], "energy_above_that_mixture_meV_per_atom": 17}, "structure": {"cell": {"a": 8.685, "b": 8.997, "c": 12.446}, "sites": [["Li", "4c", 0.25, 0.25, 0.25], ["Ag", "4e", 0, 0.25, 0.6493], ["Ca", "4a", 0, 0, 0], ["I", "8h", 0, 0.0247, 0.248], ["I", "8i", 0.2491, 0.25, 0.0036]], "relaxed_in": "r²SCAN+rVV10", "before_relaxation": {"source": "a calculated one from the Alexandria database", "space_group": "Imma", "cell": {"a": 8.834, "b": 9.064, "c": 12.668}, "sites": [["Li", "4c", 0.25, 0.25, 0.25], ["Ag", "4e", 0, 0.25, 0.6461], ["Ca", "4a", 0, 0, 0], ["I", "8h", 0, 0.0236, 0.2463], ["I", "8i", 0.2476, 0.25, 0.0053]]}}, "notes_on_the_results": {"notes": ["Through its 6 I, Li shares edges with 2 Li and 4 Ca, and corners with 6 Ag. Through its 4 I, Ag shares corners with 6 Li and 6 Ca. Through its 6 I, Ca shares edges with 4 Li and 2 Ca, and corners with 6 Ag.", "No moments survive from a start with parallel spins.", "The band gap is direct, at Γ."], "on_the_method": {"known_error": "On compounds with a large volume per atom in our tests, it missed measured formation enthalpies by 0.06 eV per atom and volumes by 1.7% on average. Its competing phases and elements may have used any of our builds. Put on one zero, their energies agreed within 0.13 meV per atom in nine of ten, but about one magnetic run in fifty ended in another state."}}, "run_times": {"relaxation_and_ground_state": ["The learned potential PET-MAD, first guess at the structure, which DFT may not use (14 atoms): 13 s on 4 vCPUs (AMD EPYC).", "Our DFT code, r²SCAN+rVV10 single point, 3 runs (14 atoms): from 5 s (16 k-points) to 28 s (3×3×3 k-mesh, spin-polarised) on 4 vCPUs, summing to 44 s.", "Our DFT code, r²SCAN+rVV10 relaxation (14 atoms, 3×3×3 k-mesh, 6 steps): 16 s on 16 vCPUs (Intel Xeon).", "Our DFT code, r²SCAN+rVV10 single point with band energies (14 atoms, 3×3×3 k-mesh, bands at 55 k-points): 9 s on 16 vCPUs (AMD EPYC).", "Our DFT code, r²SCAN+rVV10 single point with band energies (14 atoms, 3×3×3 k-mesh, bands at 4 k-points): 7 s on 4 vCPUs (AMD EPYC).", "Our DFT code, r²SCAN+rVV10+SOC single point with band energies, 2 runs (14 atoms, 16 k-points): 8 s (bands at 10 k-points) and 30 s (with a search for the band edges over many further k-points) on 16 vCPUs.", "Together these used 21 vCPU-minutes."]}}